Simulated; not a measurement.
{"formula": "W3MoTe2Se6", "space_group": "P3m1", "property": "orbital make-up of the electronic states", "method": {"name": "r²SCAN+rVV10, with Löwdin's projections of the states", "program": "our DFT code", "known_error": "In our tests on 61 crystals, our DFT code and VASP agreed within 0.05 eV on a centre and 1 point on a share nine times in ten, but another choice of orbitals often changes a share by 10 to 60% of itself, and typically moves a centre by 0.1 eV, or by 0.3 for an early metal's d and 0.7 for a metal's p."}, "notes": ["Our DFT code projects the states on free atoms' orbitals, made orthogonal by Löwdin's method, and our own script averages over energy, so counts and shares are approximate.", "A shell's centre is the mean energy of the middle 80% of its filled states, over all its element's atoms, and its marks are the means around their 10% and 90% points. Its count includes its share of the bonds, so a formally empty shell has one too.", "Energies are from the valence-band top, and states are counted down to −17 eV. A shell may have gaps between its marks, so its centre is a mean and needn't be a level. Weight in a distant band can pull a mark far out, and the centre too.", "The shares of the highest filled and the lowest empty state are means over any states that are degenerate with them. Those within 0.3 eV can differ, since a flatter band nearby can outweigh that state.", "The rest of the states lies in shells that aren't named, such as most elements' outer s, or in no orbital, as between the atoms. Most metals' empty p shells aren't projected on, so their neighbours' counts and shares take in part of that weight.", "These states are calculated without spin–orbit coupling, which would split Se 4p, Te 5p and W 5d.", "The remaining notes are on the crystal's structure and ground state.", "Without spin–orbit coupling, a narrow gap in r²SCAN+rVV10 of a compound of Sb, Te, Hg or Tl can be too wide as well as too narrow.", "With spin–orbit coupling a gap in r²SCAN+rVV10 is usually too narrow, so it needn't be nearer the real one than the gap without."], "caution": "The crystal's structure or ground state is in some doubt; see the notes after the results.", "values": {"filled_shells": {"W 5d": {"electrons_per_atom": 5.1, "centre_eV": -3.08, "lower_mark_eV": null, "upper_mark_eV": -0.8}, "Mo 4d": {"electrons_per_atom": 5.2, "centre_eV": -3.29, "lower_mark_eV": null, "upper_mark_eV": -1.2}, "Te 5s": {"electrons_per_atom": 1.8, "centre_eV": -11.36, "lower_mark_eV": -13.1, "upper_mark_eV": -5.7}, "Te 5p": {"electrons_per_atom": 4.1, "centre_eV": -3.34, "lower_mark_eV": -6.3, "upper_mark_eV": -0.7}, "Se 4p": {"electrons_per_atom": 4.2, "centre_eV": -3.93, "lower_mark_eV": -6.2, "upper_mark_eV": -1.9}}, "shares_within_0.3_eV_of_the_valence_band_top_percent": {"Te 5p": 50, "W 5d": 41, "Se 4p": 1, "Mo 4d": 1, "the rest": 6}, "shares_within_0.3_eV_of_the_conduction_band_bottom_percent": {"Mo 4d": 64, "Se 4p": 18, "W 5d": 10, "Te 5p": 2, "the rest": 6}, "shares_of_the_highest_filled_state_percent": {"W 5d": 78, "Te 5p": 15, "Mo 4d": 1, "Se 4p": 1, "the rest": 6}, "shares_of_the_lowest_empty_state_percent": {"Mo 4d": 82, "Se 4p": 11, "the rest": 7}}, "structure": {"cell": {"a": 3.357, "c": 26.826}, "sites": [["W", "1a", 0, 0, 0], ["W", "1a", 0, 0, 0.4993], ["W", "1b", "1/3", "2/3", 0.7425], ["Mo", "1b", "1/3", "2/3", 0.2566], ["Te", "1b", "1/3", "2/3", 0.0699], ["Te", "1b", "1/3", "2/3", 0.9301], ["Se", "1a", 0, 0, 0.1954], ["Se", "1a", 0, 0, 0.3177], ["Se", "1a", 0, 0, 0.6812], ["Se", "1a", 0, 0, 0.8039], ["Se", "1b", "1/3", "2/3", 0.438], ["Se", "1b", "1/3", "2/3", 0.5607]], "relaxed_in": "r²SCAN+rVV10", "starting_structure": "a calculated one from the Alexandria database"}, "ground_state": {"method": "r²SCAN+rVV10", "program": "our DFT code", "energy_above_hull_meV_per_atom": 45, "magnetic_order": "none"}, "repeats": [{"of": "the analysis of the shells", "report": ["Where the record gives no value, any figure that this repeat has for it isn't a value either.", "Our own script projected VASP's r²SCAN+rVV10 states of our DFT code's structure on free atoms' orbitals, made orthogonal by Löwdin's method, so counts and shares are approximate.", "Filled states per atom, of the shells that this analysis covers, with their centre, and in brackets their mean energies around the 10% and the 90% mark: W 5d, 5.1 electrons at −3.06 eV (−7.72 to −0.82); Mo 4d, 5.2 electrons at −3.27 eV (−7.68 to −1.19); Te 5s, 1.8 electrons at −11.36 eV (−13.08 to −5.71); Te 5p, 4.1 electrons at −3.34 eV (−6.26 to −0.73); Se 4p, 4.2 electrons at −3.91 eV (−6.18 to −1.84).", "Energies are from the valence-band top, and states are counted down to −17 eV. A shell may have gaps between its marks, and a little weight in a distant band can pull either one far out."]}, {"of": "the analysis of the band edges", "report": ["Where the record gives no value, any figure that this repeat has for it isn't a value either.", "Our own script projected VASP's r²SCAN+rVV10 states of our DFT code's structure on free atoms' orbitals, made orthogonal by Löwdin's method, so counts and shares are approximate.", "States within 0.3 eV of the valence-band top: 50% Te 5p, 41% W 5d, 2% Se 4p, 1% Mo 4d and 6% in other orbitals. The highest filled state itself is 78% W 5d, 15% Te 5p, 1% Mo 4d, 1% Se 4p and 6% in other orbitals.", "States within 0.3 eV of the conduction-band bottom: 63% Mo 4d, 18% Se 4p, 11% W 5d, 2% Te 5p and 6% in other orbitals. The lowest empty state itself is 82% Mo 4d, 11% Se 4p and 7% in other orbitals.", "The analysis covers only W 5d, Mo 4d, Te 5s, Te 5p and Se 4p, so any other shell, such as the s of W and Mo, counts among the other orbitals, however large its part."]}], "notes_on_the_results": {"notes": ["Part of W 5d lies far down, among the s bands, which pull its lower mark down to −7.8 eV, so that isn't given as a value.", "Part of Mo 4d lies far down, among the s bands, which pull its lower mark down to −7.7 eV, so that isn't given as a value.", "The remaining notes are on the crystal's structure and ground state.", "Another structure of this formula, one from the Materials Project in space group P-6m2, lies 20 meV per atom below the crystal."]}, "run_times": {"this_property": ["Our DFT code, r²SCAN+rVV10 single point with density of states (12 atoms, 300 k-points, 1,083-point k-mesh for the density of states): 52 s on 16 vCPUs (AMD EPYC)."]}}